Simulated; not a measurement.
{"formula": "Yb3Ge5", "space_group": "P-62m", "property": "orbital make-up of the electronic states", "method": {"name": "r²SCAN, with Löwdin's projections of the states", "program": "our DFT code", "known_error": "In our tests on 61 crystals, our DFT code and VASP agreed within 0.05 eV on a centre and 1 point on a share nine times in ten, but another choice of orbitals often changes a share by 10 to 60% of itself, and typically moves a centre by 0.1 eV, or by 0.3 for an early metal's d and 0.7 for a metal's p."}, "notes": ["Our DFT code projects the states on free atoms' orbitals, made orthogonal by Löwdin's method, and our own script averages over energy, so counts and shares are approximate.", "A shell's centre is the mean energy of the middle 80% of its filled states, over all its element's atoms, and its marks are the means around their 10% and 90% points. Its count includes its share of the bonds, so a formally empty shell has one too.", "Energies are from the Fermi level, and states are counted down to −12 eV, or −17 for Yb 5d, Ge 4s and Ge 4p. A shell may have gaps between its marks, so its centre is a mean and needn't be a level. Weight in a distant band can pull a mark far out, and the centre too.", "Densities of states are of both spins, and are converged to about 5%, except beside narrow peaks and in dips. Those at the Fermi level are averaged over about 0.1 eV, so beside a steep edge they take in its tail.", "The rest of the states lies in shells that aren't named, such as most elements' outer s, or in no orbital, as between the atoms. Most metals' empty p shells aren't projected on, so their neighbours' counts and shares take in part of that weight.", "The d shell of Yb is wide enough to take in part of the neighbours' states, so its weight in the filled states and at the Fermi level can be too high.", "These states are calculated without spin–orbit coupling, which would split Yb 4f.", "The remaining notes are on the crystal's structure and ground state.", "r²SCAN binds trivalent Yb too weakly, by about 0.6 eV for each Yb atom beyond its usual error, and divalent YbCl₂ by 0.4, in our tests against measurement. It also puts Yb's filled 4f levels too high, which narrows the gap of a compound of divalent Yb or closes it."], "caution": "The crystal's structure or ground state is in some doubt; see the notes after the results.", "structure": {"cell": {"a": 6.868, "c": 4.188}, "sites": [["Yb", "3f", 0.3563, 0, 0], ["Ge", "2d", "1/3", "2/3", 0.5], ["Ge", "3g", 0.7354, 0, 0.5]], "relaxed_in": "r²SCAN", "starting_structure": "a calculated one from the Materials Project"}, "values": {"filled_shells": {"Yb 5d": {"electrons_per_atom": 1.9, "centre_eV": -3.81, "lower_mark_eV": -10.1, "upper_mark_eV": -0.5}, "Yb 4f": {"electrons_per_atom": 13.7, "centre_eV": -0.33, "lower_mark_eV": -0.5, "upper_mark_eV": -0.2}, "Ge 4s": {"electrons_per_atom": 1.3, "centre_eV": -8.39, "lower_mark_eV": -11.2, "upper_mark_eV": -3.3}, "Ge 4p": {"electrons_per_atom": 2.7, "centre_eV": -2.92, "lower_mark_eV": -7.4, "upper_mark_eV": -0.8}}, "states_at_the_fermi_level_per_eV_per_atom": 0.68, "mean_states_per_eV_per_atom_in_ranges_from_the_fermi_level": {"−1.5 to 0 eV": 3.84, "−0.3 to 0 eV": 6.45, "0 to 0.3 eV": 0.41, "0 to 1.5 eV": 0.37}, "shares_at_the_fermi_level_percent": {"Yb 4f": 61, "Ge 4p": 19, "Yb 5d": 16, "Ge 4s": 2, "the rest": 1}, "states_at_the_fermi_level_per_eV_per_atom_of_its_element": {"Yb 5d": 0.29, "Yb 4f": 1.11, "Ge 4s": 0.023, "Ge 4p": 0.21}}, "ground_state": {"method": "r²SCAN", "program": "our DFT code", "energy_above_hull_meV_per_atom": 0, "magnetic_order": "none"}, "notes_on_the_results": {"notes": ["Within 1.5 eV of the Fermi level the density of states, per eV and atom and averaged over about 0.1 eV, is highest (20.01) at −0.30 eV. It stays above half of that from −0.42 to −0.23 eV. Within 1.5 eV of the Fermi level it is lowest (0.28) at +0.40 eV.", "The remaining notes are on the crystal's structure and ground state.", "Only estimates put some other structures of this formula higher, so one may still be lower. They rest partly on a stored DFT result in our DFT code's r²SCAN, and partly on a structure that a learned potential relaxed, and DFT didn't.", "Spin–orbit coupling takes the ground state's density of states at the Fermi level from 0.68 to 2.06 per eV per atom. So large a change may come from a sharp peak, and is then unreliable."]}, "run_times": {"this_property": ["Our DFT code, r²SCAN single point with density of states (8 atoms, 324 k-points, 1,936-point k-mesh for the density of states): 89 s on 4 vCPUs (AMD EPYC)."]}}